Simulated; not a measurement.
{"formula": "Li3Mg5SnAs3", "space_group": "R3m", "property": "band gap", "method": {"name": "HSE06, without phonons or spin–orbit coupling, but for the values that name the coupling", "program": "dft", "known_error": "In our tests on 27 semiconductors to which it gave under 1 eV, HSE06 missed the measured gap by 0.2 eV on average."}, "notes": ["The change that spin–orbit coupling makes to the gap is from HSE06 made self-consistent with it.", "The gap with the coupling is the one to compare with measurement.", "In our tests on 16 gaps under 4 eV, HSE06 with the coupling was 0.2 eV narrower than measured on average, and it can be 1 eV narrower in an ionic crystal.", "Coordinates of k are in the reciprocal axes of the conventional cell."], "structure": {"cell": {"a": 4.499, "c": 43.648}, "sites": [["Li", "3a", 0, 0, 0], ["Li", "3a", 0, 0, 0.2526], ["Li", "3a", 0, 0, 0.5055], ["Mg", "3a", 0, 0, 0.1313], ["Mg", "3a", 0, 0, 0.3736], ["Mg", "3a", 0, 0, 0.6255], ["Mg", "3a", 0, 0, 0.7507], ["Mg", "3a", 0, 0, 0.8784], ["Sn", "3a", 0, 0, 0.4397], ["As", "3a", 0, 0, 0.1928], ["As", "3a", 0, 0, 0.687], ["As", "3a", 0, 0, 0.9399]], "relaxed_in": "r²SCAN", "starting_structure": "a calculated one, made by putting other elements into a structure from the Materials Project or the Crystallography Open Database and relaxing it with the learned potential PET-OMat"}, "values": {"band_gap_eV": 0.29, "gap_type": "indirect", "valence_top_at": "Γ", "conduction_bottom_at": "zone-boundary point k = (0, 0.5, 1)", "least_direct_gap_eV": 0.65, "least_direct_gap_at": "Γ", "band_gap_with_spin_orbit_eV": 0.14, "least_direct_gap_with_spin_orbit_eV": 0.49}, "ground_state": {"method": "r²SCAN", "program": "dft", "energy_above_hull_meV_per_atom": 34, "band_gap_eV": 0.19, "band_gap_with_spin_orbit_eV": 0.06, "magnetic_order": "none"}, "run_times": {"this_property": ["HSE06 single point with band energies, 2 runs (12 atoms, 100 k-points): 53 s (bands at 2 k-points) and 57 s (bands at 3 k-points) on 16 vCPUs (Intel Xeon).", "HSE06 single point (12 atoms, 16 k-points): 5 s on 16 vCPUs (AMD EPYC).", "HSE06+SOC single point (12 atoms, 16 k-points): 84 s on 16 vCPUs (Intel Xeon).", "Together these used 53 vCPU-minutes."]}}